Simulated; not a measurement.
{"formula": "Sc6Ga5Sb", "space_group": "Cmmm", "property": "relaxed structure and formation energy", "method": {"name": "r²SCAN", "program": "dft", "known_error": "On alloys and other crystals with few anions or none in our tests, it missed measured formation enthalpies by 0.05 eV per atom and volumes by 1.5% on average. Its competing phases and elements may have used any of our builds. Put on one zero, their energies agreed within 0.13 meV per atom in nine of ten, but about one magnetic run in fifty ended in another state."}, "notes": ["A learned potential took the relaxation's first steps, and DFT finished it. No distortion of lower symmetry was looked for, except any that an order of spins or orbitals brings, so the crystal may be unstable against one.", "The values with spin–orbit coupling rest on a further run, with no atom moved and the spins started along c. All the others leave it out.", "The hull is built from a list of measured and predicted phases of these elements, in the same method. Most of those were relaxed by a learned potential and then loosely by DFT, which in a few left the potential's cell as it was.", "In our tests the cohesive energies of 22 transition metals missed by 0.4 eV per atom on average, and a compound carries its elements' errors in proportion.", "The states at the Fermi level are averaged over about 0.1 eV.", "A label such as Sc1 counts that element's sites, in the structure's order.", "The formation energy is relative to hcp Sc (ferromagnetic in r²SCAN, unlike the real metal; the moments lower that metal by about 40 meV per Sc atom), α-Ga and rhombohedral Sb.", "Our list of phases has no other structure of this formula, so none was compared.", "r²SCAN can give a metal moments that are too large, or that the real one lacks, and can choose the wrong order."], "structure": {"cell": {"a": 4.344, "b": 13.134, "c": 8.142}, "sites": [["Sc", "4k", 0, 0, 0.2407], ["Sc", "8n", 0, 0.3321, 0.2419], ["Ga", "2b", 0.5, 0, 0], ["Ga", "4i", 0, 0.1665, 0], ["Ga", "4j", 0, 0.1797, 0.5], ["Sb", "2c", 0.5, 0, 0.5]], "relaxed_in": "r²SCAN", "before_relaxation": {"source": "a calculated one from the Alexandria database", "space_group": "Cmmm", "cell": {"a": 4.416, "b": 13.319, "c": 8.005}, "sites": [["Sc", "4k", 0, 0, 0.2409], ["Sc", "8n", 0, 0.3318, 0.2419], ["Ga", "2b", 0.5, 0, 0], ["Ga", "4i", 0, 0.1659, 0], ["Ga", "4j", 0, 0.1773, 0.5], ["Sb", "2c", 0.5, 0, 0.5]]}}, "values": {"formation_energy_eV_per_atom": -0.63, "energy_above_hull_meV_per_atom": 131, "cohesive_energy_eV_per_atom": 4.04, "band_gap_eV": 0.0, "states_at_fermi_level_per_eV_per_atom": 0.65, "unenhanced_sommerfeld_coefficient_mJ_per_K2_per_mol_of_atoms": 1.53, "density_g_per_cm3": 5.29, "volume_Å3_per_atom": 19.36, "magnetic_order": "antiferromagnetic", "kind_of_order_is_decided_in_this_method": true, "net_moment_μB_per_formula_unit": 0.0, "formation_energy_with_spin_orbit_eV_per_atom": -0.63, "band_gap_with_spin_orbit_eV": 0.0, "states_at_fermi_level_with_spin_orbit_per_eV_per_atom": 0.65, "dimensions_of_bonding": 3, "is_polar": false, "nearest_neighbours_Å": {"Ga–Ga": 2.85, "Sc–Ga": 2.9, "Sc–Sb": 3.03}, "neighbours": {"Sc1": "6 Ga (2 at 2.93, 2 at 2.94 and 2 at 3.17 Å), 2 Sb at 3.03 Å and 4 Sc at 3.10 Å [cuboctahedron]", "Sc2": "7 Ga at 2.90 to 3.03 Å, 1 Sb at 3.05 Å and 4 Sc (2 at 3.06 and 2 at 3.10 Å) [cuboctahedron]", "Ga1": "8 Sc (4 at 2.93 and 4 at 2.96 Å) and 4 Ga at 3.08 Å [cuboctahedron]", "Ga2": "8 Sc (6 at 2.93 and 2 at 2.94 Å) and 4 Ga (2 at 3.08 and 2 at 3.09 Å) [cuboctahedron]", "Ga3": "2 Ga at 2.85 Å, 8 Sc (2 at 2.90, 4 at 3.03 and 2 at 3.17 Å) and 2 Sb at 3.21 Å [cuboctahedron]", "Sb": "8 Sc (4 at 3.03 and 4 at 3.05 Å) and 4 Ga at 3.21 Å [cuboctahedron]"}, "lowest_mixture_of_other_formulas": [{"formula": "ScGa", "space_group": "Cmcm", "share_of_atoms": 0.458, "formation_energy_eV_per_atom": -0.683, "structure_is_from": "the Materials Project"}, {"formula": "Sc5Ga2Sb2", "space_group": "Cmce", "share_of_atoms": 0.375, "formation_energy_eV_per_atom": -0.903, "structure_is_from": "Alexandria"}, {"formula": "Sc3Ga5", "space_group": "Pnma", "share_of_atoms": 0.167, "formation_energy_eV_per_atom": -0.655, "structure_is_from": "the Materials Project"}], "energy_above_that_mixture_meV_per_atom": 131}, "run_times": {"relaxation_and_ground_state": ["The learned potential PET-MAD, first guess at the structure, which DFT may not use (12 atoms): 15 s on 4 vCPUs (Intel Xeon).", "r²SCAN single point, 10 runs (12 atoms): from 12 s (144 k-points, light settings) to 40 s (144 k-points, spin-polarised, light settings) on 4 vCPUs (AMD EPYC), summing to 4.0 min.", "r²SCAN single point, 32 runs (spin-polarised): from 9 s (24 atoms, 80 k-points, light settings) to 84 s (24 atoms, 192 k-points) on 16 vCPUs, summing to 11 min.", "r²SCAN relaxation, 5 runs (spin-polarised): from 20 s (12 atoms, 162 k-points, 4 steps) to 86 s (24 atoms, 96 k-points, 5 steps) on 16 vCPUs, summing to 4.3 min.", "r²SCAN single point with band energies (12 atoms, 400 k-points, bands at 168 k-points, spin-polarised): 57 s on 16 vCPUs (AMD EPYC).", "r²SCAN single point with density of states (12 atoms, 96 k-points, 768-point k-mesh for the density of states, spin-polarised): 42 s on 16 vCPUs (Intel Xeon).", "r²SCAN+SOC single point with density of states (12 atoms, 96 k-points, 768-point k-mesh for the density of states): 1.7 min on 16 vCPUs (Intel Xeon).", "Together these used 5.4 vCPU-hours."]}}